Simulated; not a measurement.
{"formula": "NaZnMoO4(OH)", "space_group": "Pnma", "property": "phonon spectrum", "method": {"name": "harmonic phonons by finite displacements in r²SCAN", "program": "Our DFT code for the forces and phonopy 4.13 for the interpolation, with our own scripts for the force constants and sums", "known_error": "In our tests of r²SCAN, 11 of 136 crystals with a measured structure had an imaginary mode, and in 7 crystals whose lowest mode was at 20i to 73i cm⁻¹, VASP's lay within 9 cm⁻¹ of it."}, "notes": ["The force constants are from frozen waves at 8 distinct wavevectors, on a superlattice that is at least 12 Å across.", "The LO–TO splitting is from Born charges and ε∞ found by perturbation theory in our DFT code with r²SCAN.", "The optical frequencies at Γ are without the shift of the longitudinal modes.", "The zone's boundary is listed only where a wave doubles the cell.", "The dispersion's lines are in the reciprocal axes of the conventional cell, and run from Γ up to the wave that doubles the primitive cell. A point with * is interpolated, which is least sure for the lowest branches, and can make a real mode imaginary. At ζ = 0 the longitudinal modes have their shift for that direction. A mode with * that lies below the lowest calculated one may be the interpolation's own error. Only the lowest and the highest modes are listed, and … stands for the rest.", "A negative frequency is an imaginary one.", "Wavevectors q are in the reciprocal axes of the conventional cell.", "The remaining notes are on the crystal's structure and ground state.", "In a wide-gap oxide of Ti, V, Nb, Ta, Mo or W, the gap in r²SCAN is typically 0 to 15% below the measured edge of absorption, by our tests."], "caution": "Some of these results are doubtful; see the notes after them.", "values": {"has_imaginary_modes": true, "most_imaginary_frequency_cm-1": -22, "most_imaginary_at": "q = (0, 1/2, 0)", "highest_frequency_cm-1": 3537, "optical_frequencies_at_gamma_cm-1": [24, 25, 26, 63, 65, 68, 79, 81, 84, 84, 86, 88, 89, 90, 101, 104, 105, 105, 110, 111, 112, 114, 123, 125, 130, 132, 133, 134, 144, 146, 146, 148, 153, 155, 167, 171, 178, 184, 193, 199, 213, 214, 222, 226, 230, 283, 298, 301, 305, 306, 308, 310, 314, 314, 317, 326, 330, 336, 336, 338, 339, 340, 345, 348, 350, 368, 371, 372, 379, 428, 438, 454, 471, 508, 509, 511, 511, 775, 783, 793, 811, 822, 825, 832, 834, 835, 836, 836, 843, 862, 867, 884, 909, 917, 921, 924, 925, 1008, 1010, 1012, 1018, 3506, 3506, 3508, 3513], "highest_longitudinal_frequency_at_gamma_cm-1": 3537, "frequencies_at_zone_boundary_cm-1": {"q = (0, 1/2, 0)": [-22, -22, 53, 53, 63, 63, 70, 70, 76, 76, 80, 80, 89, 89, 98, 98, 104, 104, 105, 105, 111, 111, 123, 123, 127, 127, 133, 133, 139, 139, 144, 144, 146, 146, 149, 149, 151, 151, 182, 182, 201, 201, 203, 203, 214, 214, 236, 236, 296, 296, 306, 306, 306, 306, 310, 310, 312, 312, 327, 327, 337, 337, 343, 343, 343, 343, 360, 360, 365, 365, 378, 378, 429, 429, 449, 449, 512, 512, 514, 514, 774, 774, 798, 798, 833, 833, 835, 835, 846, 846, 860, 860, 872, 872, 885, 885, 920, 920, 920, 920, 1018, 1018, 1020, 1020, 3506, 3506, 3508, 3508], "q = (0, 0, 1/2)": [-17, -17, 41, 41, 52, 52, 62, 62, 79, 79, 79, 79, 89, 89, 91, 91, 96, 96, 102, 102, 107, 107, 112, 112, 114, 114, 120, 120, 129, 129, 137, 137, 152, 152, 155, 155, 165, 165, 174, 174, 204, 204, 206, 206, 212, 212, 231, 231, 292, 292, 302, 302, 309, 309, 314, 314, 318, 318, 326, 326, 332, 332, 344, 344, 346, 346, 355, 355, 370, 370, 378, 378, 434, 434, 463, 463, 509, 509, 511, 511, 781, 781, 816, 816, 817, 817, 829, 829, 835, 835, 846, 846, 872, 872, 910, 910, 917, 917, 938, 938, 1009, 1009, 1016, 1016, 3508, 3508, 3511, 3511], "q = (0, 1/2, 1/2)": [32, 32, 51, 51, 63, 63, 65, 65, 75, 75, 81, 81, 94, 94, 95, 95, 105, 105, 106, 106, 112, 112, 121, 121, 132, 132, 134, 134, 140, 140, 142, 142, 145, 145, 154, 154, 158, 158, 165, 165, 198, 198, 204, 204, 214, 214, 236, 236, 297, 297, 301, 301, 305, 305, 310, 310, 317, 317, 320, 320, 331, 331, 344, 344, 352, 352, 360, 360, 372, 372, 374, 374, 436, 436, 447, 447, 509, 509, 518, 518, 767, 767, 806, 806, 821, 821, 838, 838, 840, 840, 863, 863, 868, 868, 893, 893, 918, 918, 923, 923, 1018, 1018, 1019, 1019, 3507, 3507, 3508, 3508], "q = (1/2, 0, 0)": [39, 39, 49, 49, 57, 57, 62, 62, 81, 81, 82, 82, 87, 87, 92, 92, 96, 96, 103, 103, 107, 107, 112, 112, 117, 117, 124, 124, 131, 131, 136, 136, 148, 148, 156, 156, 167, 167, 179, 179, 194, 194, 205, 205, 211, 211, 222, 222, 300, 300, 302, 302, 312, 312, 317, 317, 318, 318, 324, 324, 329, 329, 341, 341, 347, 347, 350, 350, 365, 365, 373, 373, 434, 434, 463, 463, 511, 511, 514, 514, 784, 784, 814, 814, 817, 817, 828, 828, 834, 834, 863, 863, 874, 874, 897, 897, 918, 918, 936, 936, 1008, 1008, 1016, 1016, 3507, 3507, 3526, 3526], "q = (1/2, 0, 1/2)": [48, 48, 52, 52, 56, 56, 63, 63, 80, 80, 85, 85, 90, 90, 92, 92, 100, 100, 101, 101, 104, 104, 116, 116, 118, 118, 124, 124, 126, 126, 145, 145, 146, 146, 154, 154, 156, 156, 182, 182, 184, 184, 196, 196, 221, 221, 222, 222, 303, 303, 304, 304, 304, 304, 311, 311, 313, 313, 327, 327, 333, 333, 345, 345, 351, 351, 357, 357, 367, 367, 371, 371, 434, 434, 462, 462, 511, 511, 514, 514, 790, 790, 805, 805, 818, 818, 827, 827, 837, 837, 854, 854, 875, 875, 900, 900, 918, 918, 939, 939, 1009, 1009, 1015, 1015, 3510, 3510, 3520, 3520], "q = (1/2, 1/2, 0)": [53, 53, 53, 53, 67, 67, 67, 67, 82, 82, 82, 82, 100, 100, 100, 100, 106, 106, 106, 106, 117, 117, 117, 117, 129, 129, 129, 129, 137, 137, 137, 137, 150, 150, 150, 150, 162, 162, 162, 162, 200, 200, 200, 200, 224, 224, 224, 224, 300, 300, 300, 300, 306, 306, 306, 306, 325, 325, 325, 325, 342, 342, 342, 342, 348, 348, 348, 348, 368, 368, 368, 368, 439, 439, 439, 439, 511, 511, 511, 511, 791, 791, 791, 791, 825, 825, 825, 825, 863, 863, 863, 863, 880, 880, 880, 880, 920, 920, 920, 920, 1019, 1019, 1019, 1019, 3512, 3512, 3512, 3512], "q = (1/2, 1/2, 1/2)": [65, 65, 65, 65, 70, 70, 70, 70, 81, 81, 81, 81, 100, 100, 100, 100, 106, 106, 106, 106, 112, 112, 112, 112, 131, 131, 131, 131, 139, 139, 139, 139, 147, 147, 147, 147, 160, 160, 160, 160, 198, 198, 198, 198, 224, 224, 224, 224, 301, 301, 301, 301, 309, 309, 309, 309, 320, 320, 320, 320, 339, 339, 339, 339, 349, 349, 349, 349, 372, 372, 372, 372, 440, 440, 440, 440, 511, 511, 511, 511, 788, 788, 788, 788, 834, 834, 834, 834, 850, 850, 850, 850, 884, 884, 884, 884, 921, 921, 921, 921, 1018, 1018, 1018, 1018, 3511, 3511, 3511, 3511]}, "dispersion_cm-1": {"(ζ, 0, 0)": {"ζ = 0": [0, 0, 0, 24, 25, 26, 63, 65, 68, 79, 81, 83, 83, 86, 88, 90, 101, 102, "…", 1018, 3506, 3506, 3513, 3537], "ζ = 1/4*": [24, 26, 30, 32, 53, 63, 65, 66, 67, 73, 81, 83, 85, 87, 87, "…", 1017, 3506, 3507, 3518, 3534], "ζ = 1/2": [39, 39, 49, 49, 57, 57, 62, 62, 81, 81, 82, 82, 87, 87, 92, 92, 96, 96, 103, 103, 107, 107, 112, 112, 117, 117, 124, 124, 131, 131, "…", 936, 936, 1008, 1008, 1016, 1016, 3507, 3507, 3526, 3526]}, "(0, ζ, 0)": {"ζ = 0": [0, 0, 0, 24, 25, 26, 63, 66, 68, 79, 81, 84, 84, 86, 88, 89, 90, 102, "…", 1027, 3506, 3506, 3508, 3513], "ζ = 1/4*": [-20, 2, 29, 31, 54, 57, 63, 65, 77, 80, 82, 85, 87, 88, 92, "…", 1025, 3506, 3506, 3507, 3511], "ζ = 3/8*": [-23, -18, 43, 48, 60, 66, 66, 71, 76, 76, 79, 84, 85, 94, 98, 98, "…", 1023, 3506, 3507, 3507, 3510], "ζ = 1/2": [-22, -22, 53, 53, 63, 63, 70, 70, 76, 76, 80, 80, 89, 89, 98, 98, 104, 104, 105, 105, 111, 111, 123, 123, 127, 127, 133, 133, 139, 139, "…", 920, 920, 1017, 1017, 1020, 1020, 3506, 3506, 3508, 3508]}, "(0, 0, ζ)": {"ζ = 0": [0, 0, 0, 24, 26, 26, 63, 65, 68, 79, 81, 83, 83, 86, 89, 90, 92, 101, "…", 1018, 3506, 3508, 3511, 3513], "ζ = 1/4*": [-10, 13, 21, 33, 37, 47, 63, 65, 68, 76, 78, 84, 88, 88, 89, 93, "…", 1017, 3507, 3509, 3510, 3512], "ζ = 11/24*": [-17, -16, 38, 43, 49, 55, 61, 64, 76, 78, 80, 81, 89, 89, 90, "…", 1016, 3508, 3508, 3510, 3511], "ζ = 1/2": [-17, -17, 41, 41, 52, 52, 62, 62, 79, 79, 79, 79, 89, 89, 91, 91, 96, 96, 102, 102, 107, 107, 112, 112, 114, 114, 120, 120, 129, 129, "…", 938, 938, 1009, 1009, 1016, 1016, 3508, 3508, 3511, 3511]}}, "density_of_states": {"bin_width_cm-1": 200, "percent_of_modes": [39, 28, 7, 2, 16, 4, 0, 0, 0, 0, 0, 0, 0, 0, 0, 0, 0, 4], "percent_imaginary": 0.2}, "mean_frequency_cm-1": null, "zero_point_energy_meV_per_atom": null, "vibrational_entropy_J_per_K_mol_atoms": null, "isochoric_heat_capacity_J_per_K_mol_atoms": null}, "structure": {"cell": {"a": 7.83, "b": 6.124, "c": 9.218}, "sites": [["Na", "4c", 0.1374, 0.25, 0.3123], ["Zn", "4a", 0, 0, 0], ["Mo", "4c", 0.124, 0.25, 0.6709], ["O", "4c", 0.1324, 0.25, 0.0653], ["O", "4c", 0.3151, 0.25, 0.5629], ["O", "4c", 0.4536, 0.25, 0.9517], ["O", "8d", 0.1141, 0.0133, 0.7806], ["H", "4c", 0.2465, 0.25, 0.0229]], "relaxed_in": "r²SCAN", "starting_structure": "a measured one from the Crystallography Open Database"}, "ground_state": {"method": "r²SCAN", "program": "our DFT code", "energy_above_hull_meV_per_atom": 0, "magnetic_order": "none"}, "notes_on_the_results": {"notes": ["There are imaginary modes at 2 of the 8 wavevectors that were calculated. The lowest calculated mode is 22i cm⁻¹ at q = (0, 1/2, 0). It has 77% of its kinetic energy on O and 10% on Mo. O moves furthest. So the crystal would probably distort at 0 K, unless zero-point motion prevents it. Heat can make such a structure stable, which harmonic phonons can't show.", "The sums over the modes don't count as values, since they need every mode to be real. With every imaginary mode, which is 0.2% of all, taken as a real one of the same size, the sums over the zone give a mean frequency of 491 cm⁻¹, a zero-point energy of 91.2 meV per atom, and at 298 K an entropy of 22.8 and a heat capacity of 17.9 J/(K·mol of atoms). The lowest gap in the spectrum runs from 241 to 283 cm⁻¹."]}, "run_times": {"this_property": ["Our DFT code, r²SCAN single point, 147 runs: from 13 s (36 atoms, 64 k-points) to 67 s (72 atoms, 32 k-points) on 16 vCPUs (AMD EPYC), summing to 90 min.", "Our DFT code, r²SCAN DFPT permittivity and Born charges with their ground state (36 atoms, 24 k-points, further k-points of its own for the field's response): 30 s on 16 vCPUs (AMD EPYC).", "phonopy, phonon spectrum and thermal properties from given force constants (36 atoms): 9 s on 4 vCPUs (AMD EPYC).", "phonopy, phonon density of states from given force constants (36 atoms): 3 s on 4 vCPUs (AMD EPYC).", "phonopy, phonon dispersion from given force constants (36 atoms): 3 s on 4 vCPUs (AMD EPYC).", "Together these used 24 vCPU-hours."]}}